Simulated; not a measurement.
{"formula": "Sc3Ag3Au2", "space_group": "P-62m", "property": "plasma frequency and Fermi velocity", "method": {"name": "r²SCAN", "program": "The DFT code and BoltzTraP2 26.3.1", "known_error": "In our tests on 28 metals, its plasma frequencies missed the measured ones by 13% in the median and were mostly too high, most of all in the magnets Fe and FeSn, at 1.7 and 2.6 times the measured."}, "notes": ["BoltzTraP2 interpolated the bands from 740 irreducible k-points. The sums over the Fermi surface are at 300 K, without spin–orbit coupling. The plasma frequency is Drude's, unscreened. All electrons are taken to have one mean free path λ, which isn't calculated. Correlations that make electrons heavier are left out."], "structure": {"cell": {"a": 7.324, "c": 3.375}, "sites": [["Sc", "3f", 0.4071, 0, 0], ["Ag", "3g", 0.7746, 0, 0.5], ["Au", "2d", "1/3", "2/3", 0.5]], "relaxed_in": "r²SCAN", "starting_structure": "a calculated one from the Alexandria database"}, "values": {"plasma_frequency_eV": 3.21, "rms_fermi_velocity_1e5_m_per_s": 3.6, "resistivity_times_mean_free_path_1e-16_ohm_m2": 19.5, "lowest_plasma_frequency_eV": 2.86, "highest_plasma_frequency_eV": 3.82, "resistivity_times_mean_free_path_along_best_axis_1e-16_ohm_m2": 16.4, "resistivity_times_mean_free_path_along_worst_axis_1e-16_ohm_m2": 21.6}, "ground_state": {"method": "r²SCAN", "program": "dft", "energy_above_hull_meV_per_atom": 55, "magnetic_order": "none"}, "notes_on_the_results": {"notes": ["The plasma frequency is 2.86 eV in the ab plane and 3.82 along c, with a root mean square of 3.21. On their own k-mesh, these sums have 0.60 states per eV and atom at the Fermi level.", "The resistivity times λ is 21.6 × 10⁻¹⁶ Ω m² in the ab plane and 16.4 along c, with a harmonic mean of 19.5."]}, "run_times": {"this_property": ["r²SCAN single point with band energies, 2 runs (8 atoms, 324 k-points): 17 s (bands at 64 k-points) and 22 s (bands at 120 k-points) on 4 vCPUs (AMD EPYC).", "r²SCAN single point with band energies, 5 runs (8 atoms, 324 k-points): from 18 s (bands at 294 k-points) to 22 s (bands at 320 k-points) on 16 vCPUs (AMD EPYC), summing to 1.7 min.", "BoltzTraP2, band interpolation and Boltzmann transport, 4 runs (8 atoms, 6 bands): from 6 s (120 irreducible k-points) to 9 s (740 irreducible k-points) on 4 vCPUs (AMD EPYC), summing to 28 s.", "Together these used 31 vCPU-minutes."]}}